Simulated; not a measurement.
{"formula": "Zn4InGaO7", "space_group": "P6_3/mmc", "property": "surface energy and band edges", "of": {"face": "(0 0 0 1)", "terminations": ["GaO, with O at 1.97 Å beneath it as cut", "O, with Zn at 0.61 Å, O at 2.58 Å and Zn at 3.19 Å beneath it as cut"]}, "method": {"name": "r²SCAN on a slab", "program": "dft"}, "notes": ["The cut breaks 10.7 Ga–O (1.97 Å) bonds per nm², besides 10.7 Zn–O (2.58 Å) contacts, for the two new faces together.", "The slab's two sides differ, so its energy and stress are their means, and any pair of numbers is in the order of the terminations.", "The slab is bare and stoichiometric. A learned potential (PET-OMat) chose its cut.", "The remaining notes are on the crystal's structure and ground state.", "The gap of an oxide of Zn, Cd, In or tetravalent Sn in r²SCAN is often half the real one."], "caution": "Some of these results are doubtful; see the notes after them.", "structure": {"cell": {"a": 3.279, "c": 32.833}, "sites": [["Zn", "4e", 0, 0, 0.1713], ["Zn", "4f", "1/3", "2/3", 0.0928], ["In", "2a", 0, 0, 0], ["Ga", "2c", "1/3", "2/3", 0.25], ["O", "2b", 0, 0, 0.25], ["O", "4e", 0, 0, 0.1114], ["O", "4f", "1/3", "2/3", 0.0331], ["O", "4f", "1/3", "2/3", 0.19]], "relaxed_in": "r²SCAN", "starting_structure": "a calculated one from the Materials Project", "slab": {"atoms": 52, "thickness_A": 65.7, "surface_cell": {"a": 3.28, "b": 3.28, "gamma": 120.0}}}, "values": {"mean_surface_energy_J_per_m2": null, "ionisation_energy_eV": null, "electron_affinity_eV": null}, "ground_state": {"method": "r²SCAN", "program": "dft", "energy_above_hull_meV_per_atom": 13, "magnetic_order": "none"}, "notes_on_the_results": {"notes": ["As cut, the slab has an electric field inside, from a polar cut or from charge that passes between its sides, and it wasn't relaxed. Another termination of this face needn't have one. Such a field tilts a slab's levels, and makes its energy depend on its thickness. So its figures are unreliable, and none is given as a value."], "on_the_method": {"known_error": "None applies, since it gives no value."}}, "run_times": {"this_property": ["The learned potential PET-OMat, first guess at the structure, which DFT may not use (26 atoms): 7 s on 4 vCPUs (Intel Xeon).", "The learned potential PET-OMat, screening and relaxations of candidate slabs, 6 runs: from 10 s (at most 128 atoms) to 9.6 min (at most 200 atoms, 7 faces) on 16 vCPUs (AMD EPYC), summing to 19 min.", "r²SCAN relaxation in a fixed cell, 6 runs (cell with vacuum): from 28 s (52 atoms, 15 k-points, 5 steps) to 3.3 min (286 atoms, 3 k-points, 5 steps) on 16 vCPUs (AMD EPYC), summing to 9.2 min.", "r²SCAN single point, 17 runs: from 13 s (26 atoms, 578 k-points) to 13 min (156 atoms, 34 k-points, cell with vacuum) on 16 vCPUs (AMD EPYC), summing to 45 min.", "r²SCAN single point, 5 runs: from 10 s (26 atoms, 49 k-points) to 45 s (26 atoms, 108 k-points) on 4 vCPUs (AMD EPYC), summing to 2.4 min.", "r²SCAN single point with band energies, 3 runs (cell with vacuum): from 2.5 min (156 atoms, 9 k-points, bands at 16 k-points) to 6.5 min (286 atoms, 4 k-points, bands at 13 k-points) on 16 vCPUs (AMD EPYC), summing to 14 min.", "r²SCAN single point with band energies (26 atoms, 49 k-points, bands at 1 k-point): 11 s on 4 vCPUs (AMD EPYC).", "HSE06 single point (26 atoms, 49 k-points): 24 s on 16 vCPUs (AMD EPYC).", "HSE06 single point, 2 runs (cell with vacuum): 29 min (104 atoms, 5 k-points) and 5.8 h (182 atoms, 3 k-points) on 32 vCPUs.", "HSE06 single point (52 atoms, 12 k-points, cell with vacuum): 8.2 min on 16 vCPUs (AMD EPYC).", "Together these used 228 vCPU-hours.", "These runs were for 6 cuts of its faces together."]}}